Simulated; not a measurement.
{"step": "Al(N(CH3)2)F2* → AlF2* + N(CH3)2*", "face": "RuAl(110)", "about": "Part of a network of reactions for the thermal atomic layer deposition of RuAl on itself. The slab was cut from the crystal at rev-vdW-DF2's lattice (a = 2.993 Å), and is 6.3 Å thick, with its lowest 50% of atoms held and Al and Ru outermost. In rev-vdW-DF2 its surface energy is 42% above that of the lowest face that was tried, (100), at chemical potentials midway between those of the film's equilibria with its two neighbouring solids. In rev-vdW-DF2's tests of this slab with Cl, CO and an adatom, a finer k-mesh than the energies' moved an energy of adsorption by up to 0.007 eV (0.4%), a wider cell (where the site was the same) by 0.01 eV (0.6%), and more held layers by 0.05 eV (2.7%), where the percentages are of those energies' mean size. The clean slab has no moment in rev-vdW-DF2, but r²SCAN+rVV10 has a magnetic state that is 1 meV an atom lower, which isn't used.", "method": "Plane-wave PAW DFT in our DFT code. rev-vdW-DF2 made the structures and vibrations, from starts that learned potentials proposed, and r²SCAN+rVV10, optB88-vdW and RPBE are single points on those structures. optB88-vdW is close kin to rev-vdW-DF2, so their agreement shows little, and RPBE has no dispersion, so it binds large fragments too weakly. A star marks what is adsorbed. Each fragment is alone in its cell on a clean face, where a film that grows is crowded and rough. Energies are electronic, with no zero-point energy unless they say so. The slab is Al32Ru32, with its lowest 32 atoms held, in a cell of 1.01 nm² by 22.5 Å, with a dipole correction. Its k-mesh is 2×2 shifted for structures and 3×3 for energies, which are extrapolated from a Gaussian smearing of 0.2 eV. Each energy had a search for lower electronic states. rev-vdW-DF2's also tested for a magnet, and the other methods have spin only where it found one. Wavenumbers are with the slab held still, so by the reduced mass the stretch of a bond to one of its atoms is too low, by up to about half where that atom is much the lighter. Reactants and products are each at their lowest found, and apart, from runs that aren't among those timed here. Free molecules and solids were relaxed in rev-vdW-DF2 too, in cells and meshes of their own, and each method has one cutoff for them and the slab. Atoms count as bonded within 1.22 times the sum of their covalent radii plus 0.1 Å, and hollows of different stacking aren't told apart.", "search": "The learned potential PET-MAD began 18 scans and 40 guesses with the bonds half made, and refined the lowest, which it also tried at 24 other places. Another learned potential climbed from 32 copies of the lowest tops. DFT tried 3 of the lowest paths, and a lower one may exist. Moves between sites and conformers are taken to be faster than the step. One calculator jumped between all these structures, which is the likely cause of any warning on its trajectory's energy.", "known_errors": ["Against 15 barriers of small molecules on Ru, Rh, Ir and NiAl, derived from measurements (three are those of functionals that match molecular beams, one of them RPBE), the mean absolute error was 0.41 eV (46% of the mean size) in rev-vdW-DF2, 0.50 (55%) in r²SCAN+rVV10, 0.35 (39%) in optB88-vdW and 0.16 (18%) in RPBE. On average rev-vdW-DF2 put the 7 from the gas 0.56 eV (77%) too low, the 5 splittings on the surface 0.29 eV (31%) too low and the 3 recombinations 0.28 eV (22%) too high. In rev-vdW-DF2, 29 differences between them of over 0.2 eV (0.87 on average) were 58% off, and 86% had the right sign. So rev-vdW-DF2 missed our pass mark (0.2 eV and 25%, with differences under 50% off and 85% right in sign). RPBE met it. Trends between faces are barely tested. No measured case had a halogen, a precursor or a large ligand, or was on Mo or a silicide.", "In all 26 whole reactions that were checked against tabulated enthalpies (of metal halides, carbonyls and RuO₄), all four methods put the way from the gaseous precursor to the film too far uphill, by a mean 1.6 to 1.9 eV a molecule (47% to 57% of the mean size). Their spread doesn't show this error, and how it's shared among the steps is unknown.", "A random 162 steps were searched again on PET-MAD alone, about three times as hard and from another seed. In rev-vdW-DF2 its top was over 0.1 eV lower (about 14% of a typical barrier) in 24, and that much higher in 11. Only 10 of the lower ones were converged saddles that lead to the products, and those were at most 0.5 eV lower.", "As a test of the program alone, VASP made r²SCAN+rVV10 single points on the same structures for 1099 steps of smaller fragments without spin. Its barriers differed from our DFT code's by a mean 0.004 eV (0.6% of their mean size), and by at most 0.03."], "outcome": "The top is a saddle that was converged on DFT's forces, with a negative curvature along its mode. DFT relaxations from its two sides gave the structures before and after it. Those could stop at 0.05 eV/Å, so either may be a shelf and no true minimum.", "top_above_the_reactants_eV": {"rev-vdW-DF2": 0.58, "r²SCAN+rVV10": 0.46, "optB88-vdW": 0.61, "RPBE": 0.71, "range": "0.25 eV, 42% of their mean size (0.15 eV without RPBE)"}, "top_above_the_free_molecule_eV": {"rev-vdW-DF2": -1.75, "r²SCAN+rVV10": -2.15, "optB88-vdW": -1.74, "RPBE": -0.39, "range": "1.76 eV, 117% of their mean size (0.41 eV without RPBE)", "signs": "agree"}, "reaction_energy_eV": {"rev-vdW-DF2": 0.46, "r²SCAN+rVV10": 0.53, "optB88-vdW": 0.53, "RPBE": 0.55, "range": "0.09 eV, 17% of their mean size (0.07 eV without RPBE)", "signs": "agree"}, "rates": {"about": "By transition-state theory, at kT/h over the highest in free energy of the top and the two sides, with no tunnelling, diffusion or count of equivalent paths. Where two fragments meet, a constant is per site, and is to be multiplied by both coverages. The adsorbate's atoms vibrate harmonically on a rigid slab, with imaginary modes and those under 50 cm⁻¹ raised to that, which understates the entropy of what is loosely bound.", "°C": [200, 300, 400], "forward": {"rev-vdW-DF2_zero_point_change_to_the_top_eV": -0.04, "rev-vdW-DF2_prefactor_over_the_top_at_300_°C_per_s": "1.9e+12", "log10_rate_constant_per_s": {"rev-vdW-DF2": [6.6, 7.6, 8.3], "r²SCAN+rVV10": [7.9, 8.6, 9.2], "optB88-vdW": [6.2, 7.3, 8.1], "RPBE": [5.2, 6.5, 7.3], "range": [2.7, 2.1, 1.9], "range_without_RPBE": [1.7, 1.3, 1.1]}}, "backward": {"rev-vdW-DF2_zero_point_change_to_the_top_eV": 0.02, "rev-vdW-DF2_prefactor_over_the_top_at_300_°C_per_s": "9.1e+11", "log10_rate_constant_per_s": {"rev-vdW-DF2": [10.6, 10.8, 11.0], "r²SCAN+rVV10": [12.5, 12.4, 12.3], "optB88-vdW": [10.9, 11.1, 11.2], "RPBE": [10.1, 10.4, 10.6], "range": [2.4, 2.0, 1.7], "range_without_RPBE": [1.9, 1.6, 1.3]}}, "from_the_gas": {"about": "Of an ideal gas that is trapped at every collision, and then either leaves or takes this step, on 15 sites a nm².", "collisions_per_site_and_s_at_10_Pa": [7700.0, 7000.0, 6500.0], "log10_chance_per_collision": {"rev-vdW-DF2": [0.0, 0.0, 0.0], "r²SCAN+rVV10": [0.0, 0.0, 0.0], "optB88-vdW": [0.0, 0.0, 0.0], "RPBE": [-2.1, -2.7, -3.1], "range": [2.1, 2.7, 3.1], "range_without_RPBE": [0.0, 0.0, 0.0]}}}, "in_rev-vdW-DF2": {"apart": {"Al(N(CH3)2)F2*": "Al to 1 Al and 2 Ru; N to 1 Ru; F to 1 Al", "AlF2*": "Al to 2 Al and 2 Ru; F to 1 Al", "N(CH3)2*": "H to 1 Ru; N to 1 Al and 1 Ru"}, "along_the_path": {"before": {"eV_against_the_top_on_the_structures_mesh": -0.14, "parting_Al1–N6_Å": 1.97, "bonded": "Al to 1 Al and 2 Ru; N to 1 Al; F to 1 Ru"}, "top": {"eV_against_the_top_on_the_structures_mesh": 0.0, "parting_Al1–N6_Å": 2.21, "bonded": "Al to 1 Al and 2 Ru; H to 1 Ru; N to 1 Al; F to 1 Ru"}, "after": {"eV_against_the_top_on_the_structures_mesh": -0.15, "parting_Al1–N6_Å": 3.19, "bonded": "Al to 2 Al and 2 Ru; H to 1 Ru; N to 1 Al and 1 Ru"}}, "at_the_top": {"bonds_to_the_slab_Å": {"Al1–Ru(s)": [2.52, 2.9], "Al1–Al(s)": [2.62], "H4–Ru(s)": [2.0], "N6–Al(s)": [2.1], "F11–Ru(s)": [2.34]}, "own_bonds_Å": {"Al1–N6": 2.21, "C2–N6": 1.48, "N6–C7": 1.49, "Al1–F11": 1.74, "Al1–F12": 1.68}, "bader_charge_e": -0.15, "bader_charges_e": {"Al1": 2.26, "C2": 0.27, "N6": -1.34, "C7": 0.28, "F11": -0.84, "F12": -0.88}, "work_function_eV": {"clean": 4.91, "with_it": 5.04}, "d_band_centre_of_the_bonded_atoms_when_clean_eV": -0.83, "largest_move_of_a_slab_atom_Å": 0.11, "wavenumbers_cm-1": "44i 77 98 117 128 157 181 195 213 246 266 278 316 345 420 469 617 782 848 989 1052 1072 1112 1165 1317 1389 1406 1416 1443 1471 2514 2897 2910 2954 2995 3014", "structure_Å": "Al1 0.00 0.00 2.13; C2 -2.64 1.41 2.50; H3 -2.54 0.85 3.44; H4 -3.19 0.66 1.84; H5 -3.26 2.30 2.67; N6 -1.31 1.77 1.95; C7 -0.68 2.72 2.90; H8 -1.28 3.64 2.98; H9 -0.60 2.26 3.90; H10 0.33 2.99 2.57; F11 1.48 0.89 2.35; F12 -0.53 -0.56 3.62; Al(s) -1.00 1.12 -0.03; Ru(s) -0.21 -1.37 0.02; Ru(s) 1.64 1.12 0.02; Ru(s) -3.67 1.16 -0.03"}}, "notes": ["No barrier was sought between the gas and its adsorbed state.", "In r²SCAN+rVV10 the top lies below the reactants or the products, so the barrier is only the rise to the higher of those."], "run_times": ["a search for a fragment's poses with the learned potential PET-MAD (76 atoms): 466 s on 16 vCPUs (AMD EPYC).", "a search for a step's saddles with the learned potential PET-MAD (76 atoms): 832 s on 16 vCPUs (AMD EPYC).", "rev-vdW-DF2 search for a saddle and its ends in our DFT code, with the learned potential PET-MAD choosing the steps (76 atoms): 1,461 s on 16 vCPUs (Intel Xeon).", "rev-vdW-DF2 relaxation of a slab in our DFT code (64 atoms): 22 s on 16 vCPUs (AMD EPYC).", "rev-vdW-DF2 single point on a slab in our DFT code, with a search for lower electronic states, 3 runs (64 to 76 atoms): 40 to 566 s each on 16 vCPUs (Intel Xeon).", "r²SCAN+rVV10 single point on a slab in our DFT code, with a search for lower electronic states, 2 runs (64 to 76 atoms): 60 to 198 s each on 16 vCPUs (AMD EPYC, Intel Xeon).", "optB88-vdW single point on a slab in our DFT code, with a search for lower electronic states, 2 runs (64 to 76 atoms): 29 to 61 s each on 16 vCPUs (AMD EPYC, Intel Xeon).", "RPBE single point on a slab in our DFT code, with a search for lower electronic states, 2 runs (64 to 76 atoms): 22 to 25 s each on 16 vCPUs (AMD EPYC, Intel Xeon).", "searches for saddles and their ends with a learned potential, and not DFT (76 atoms): 23 s on one shared H100.", "rev-vdW-DF2 force constants of an adsorbate by finite differences in our DFT code, 2 runs (76 atoms): 446 to 1,068 s each on 16 vCPUs (AMD EPYC, Intel Xeon)."]}